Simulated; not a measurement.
{"material": "P4₂/mnm MgF₂(101) on P4₂/mnm MoO₂(100)", "what": "A dielectric film's permittivity, and the inverse capacitance of its ideal interface, calculated in r²SCAN+rVV10", "check_against_measurements": "The interface capacitance from this method failed its check against measurements, so it is only an ideal, abrupt interface's and shouldn't be taken for a real device's. On six measured capacitors it did worse than guessing, being about 60 m²/F too low for two of amorphous Al₂O₃, for which sapphire stood in, and from 7 too low to 9 too high for the others. The permittivities were far better than guessing, but also missed the bars that were set beforehand: the static one through a few crystals with soft modes, and the electronic one narrowly.", "cell": {"method": "Both lattices are from r²SCAN+rVV10 in VASP, and the electrode is strained to fit the film. This is the pair's smallest fit, whose faces needn't be those that would grow. The learned potential PET-MAD, with D3's dispersion, relaxed 32 placings and chose the endings and how the two lie. r²SCAN+rVV10 in our DFT code then relaxed the stack to 0.01 eV/Å, within any symmetry that it nearly had, and with the electrode's last 3 Å held where that potential left it. The DFT runs have no spin. It wasn't searched for unstable modes, and nothing tests whether the two would react.", "film": {"bulk_lattice_lengths_A": [4.586, 4.586, 3.027], "atoms": 108, "thickness_between_outer_atoms_A": 22.6, "plane_at_the_interface_before_relaxing": "4 F"}, "electrode": {"bulk_lattice_lengths_A": [4.912, 4.912, 2.706], "atoms": 60, "thickness_between_outer_atoms_A": 12.8, "plane_at_the_interface_before_relaxing": "4 O", "strain_in_the_plane": "−0.5% and −4.7%"}, "shortest_distance_across": "1.95 Å, from the electrode's Mo to the film's F"}, "warnings": ["Some of these results are doubtful; see the notes after them."], "definitions": "The permittivity is along the film's normal. For a film of thickness t, 1/C per area is t/(ε ε₀) plus this one interface's inverse capacitance, and a capacitor's other interface adds its own. t counts from where the film would begin if all its atoms had the density of its middle, and each Å by which that plane is moved into the film adds 11.29/ε m²/F. A negative value only means that the film acts thinner than t. The added oxide thickness is the same quantity in Å of SiO₂. The electrode's imperfect screening is included. A small part of that, the Fermi level's rise within its bands, was worked out from its levels outside the program. Here t counts from -0.09 Å above the electrode's highest atom. Our DFT code's own output counts t from the input's dielectric_boundary, midway between the two sides, and lacks that small part, so it prints another value.", "with_relaxed_ions": {"method": "r²SCAN+rVV10, on 5×3 k-points with 0.15 eV of Gaussian smearing. A charged sheet over the film draws in 3×10¹² electrons per cm², and the values come from a straight line through the potential's change in the film. The ions relax in its field, at 0 K, with the film free along its normal and in shear but clamped in its plane. Constant forces cancel those that the first relaxation left.", "program": "Our DFT code (PAW, 500 eV)", "known_error": "The permittivity was a median of 4% from measurements at room temperature, on 39 crystals, but four of the five measured above 30 came out 18 to 110% too high. The inverse capacitance failed its check, and in trials on about 40 stacks a thicker film, a tighter relaxation or an electrode's finer k-mesh moved it by up to 0.8 m²/F, but for one that then fell into another structure.", "errors_from_the_lines_bend_and_any_leak_alone": {"permittivity": 0.01, "inverse_capacitance_m2_per_F": 0.07}, "static_permittivity": 4.81, "inverse_interface_capacitance_m2_per_F": 0.9, "added_oxide_thickness_A": 0.3}, "with_frozen_ions": {"method": "r²SCAN+rVV10, on 5×3 k-points with 0.15 eV of Gaussian smearing. A charged sheet over the film draws in 3×10¹² electrons per cm², and the values come from a straight line through the potential's change in the film. The ions are frozen.", "program": "Our DFT code (PAW, 500 eV)", "known_error": "The permittivity was 5% too high on average, against 36 measured crystals. This inverse capacitance wasn't compared with measurements. A k-mesh twice as fine moved it by up to 0.3 m²/F on ten electrodes. VASP repeated it within 0.5 on five of the six stacks that had a value in both codes.", "errors_from_the_lines_bend_and_any_leak_alone": {"permittivity": 0.0004, "inverse_capacitance_m2_per_F": 0.01}, "electronic_permittivity": 1.98, "inverse_interface_capacitance_m2_per_F": 2.5, "added_oxide_thickness_A": 0.9}, "bulk_crystal": {"method": "The dielectric response of the film's bulk crystal in r²SCAN+rVV10, along the film's normal, at 0 K and in a fixed cell", "program": "our DFT code", "known_error": "Against measurements, the electronic value was 5% too high on average (41 crystals). The static one was a median of 5% off (43), but up to 60% too high where a mode is soft, and over three times too high in rutile.", "pressure_at_this_lattice_GPa": 1.2, "static_permittivity": 4.72, "electronic_permittivity": 1.98}, "structure": {"about": "As relaxed above. The first 108 atoms are the film's.", "cell_in_the_plane_A": [[0.0, 5.495], [-9.173, 0.0]], "symbols": "F F Mg Mg F F F F Mg Mg F F F F Mg Mg F F F F Mg Mg F F F F Mg Mg F F F F Mg Mg F F F F Mg Mg F F F F Mg Mg F F F F Mg Mg F F F F Mg Mg F F F F Mg Mg F F F F Mg Mg F F F F Mg Mg F F F F Mg Mg F F F F Mg Mg F F F F Mg Mg F F F F Mg Mg F F F F Mg Mg F F O Mo O O Mo O O Mo O O Mo O O Mo O O Mo O O Mo O O Mo O O Mo O O Mo O O Mo O O Mo O O Mo O O Mo O O Mo O O Mo O O Mo O O Mo O O Mo O O Mo O", "positions_A": "-3.20 1.20 41.07; -3.69 3.95 41.07; -4.46 2.41 40.29; -2.43 5.16 40.29; -1.40 3.51 39.63; -0.89 0.77 39.63; -3.19 5.03 38.50; -3.70 2.28 38.50; -4.61 0.68 37.80; -2.27 3.42 37.80; -1.41 1.82 37.03; -0.89 4.57 37.03; -3.18 3.37 36.01; -3.71 0.62 36.01; -4.58 4.51 35.25; -2.30 1.76 35.25; -1.40 0.17 34.48; -0.90 2.91 34.48; -3.20 1.69 33.47; -3.69 4.44 33.47; -4.59 2.84 32.71; -2.29 0.10 32.71; -1.39 4.00 31.93; -0.91 1.25 31.93; -3.20 0.02 30.94; -3.68 2.76 30.94; -4.59 1.18 30.16; -2.29 3.93 30.16; -1.38 2.34 29.38; -0.91 5.09 29.39; -3.21 3.84 28.40; -3.67 1.09 28.40; -4.58 5.01 27.62; -2.29 2.26 27.62; -1.37 0.69 26.83; -0.93 3.45 26.83; -3.22 2.16 25.86; -3.65 4.91 25.87; -4.58 3.35 25.07; -2.30 0.59 25.07; -1.36 4.54 24.25; -0.95 1.81 24.28; -3.27 0.48 23.34; -3.63 3.23 23.33; -4.56 1.70 22.50; -2.34 4.45 22.49; -1.26 2.96 21.67; -1.02 0.21 21.73; -3.30 4.28 20.77; -3.52 1.54 20.83; -4.60 0.12 19.89; -2.17 2.74 19.93; -7.94 0.00 18.61; -1.14 4.24 19.00; -7.79 1.20 41.07; -8.27 3.95 41.07; -9.05 2.41 40.29; -7.01 5.16 40.29; -5.99 3.51 39.63; -5.48 0.77 39.63; -7.77 5.03 38.50; -8.28 2.28 38.50; -0.03 0.68 37.80; -6.86 3.42 37.80; -6.00 1.82 37.03; -5.48 4.57 37.03; -7.76 3.37 36.01; -8.29 0.62 36.01; 0.00 4.51 35.25; -6.89 1.76 35.25; -5.99 0.17 34.48; -5.48 2.91 34.48; -7.78 1.69 33.47; -8.27 4.44 33.47; 0.00 2.84 32.71; -6.88 0.10 32.71; -5.97 4.00 31.93; -5.49 1.25 31.93; -7.79 0.02 30.94; -8.27 2.77 30.94; 0.00 1.18 30.16; -6.88 3.93 30.16; -5.97 2.35 29.39; -5.50 5.09 29.38; -7.80 3.85 28.40; -8.25 1.10 28.40; 0.00 5.02 27.62; -6.88 2.27 27.62; -5.95 0.70 26.84; -5.51 3.44 26.83; -7.81 2.18 25.87; -8.24 4.93 25.87; 0.00 3.37 25.08; -6.87 0.62 25.08; -5.91 4.56 24.28; -5.53 1.80 24.26; -7.83 0.50 23.35; -8.19 3.24 23.36; 0.01 1.71 22.56; -6.85 4.46 22.56; -5.87 2.95 21.70; -5.58 0.20 21.64; -7.90 4.27 20.91; -8.19 1.53 20.88; -0.01 5.47 20.08; -6.94 2.79 20.06; -5.75 1.56 19.04; -3.35 2.65 18.46; -2.84 4.59 6.00; -1.82 5.49 7.34; -1.28 1.72 8.16; -1.23 4.40 8.71; -1.73 2.84 9.84; -0.10 2.38 10.83; -2.41 3.91 11.32; -1.73 5.60 12.29; -1.23 1.69 13.39; -1.23 4.44 13.77; -1.74 2.87 14.87; -0.13 2.44 15.96; -2.40 3.96 16.37; -1.74 0.11 17.34; -1.07 1.34 18.81; -5.13 3.22 6.00; -4.11 4.12 7.34; -3.57 0.34 8.16; -3.52 3.02 8.71; -4.21 1.26 9.81; -2.41 1.16 10.73; -4.70 2.40 11.25; -4.19 3.97 12.36; -3.50 0.16 13.26; -3.50 2.91 13.85; -4.19 1.23 14.80; -2.42 1.19 15.87; -4.73 2.42 16.21; -4.22 3.98 17.33; -3.44 5.49 18.31; -7.42 1.84 6.00; -6.41 2.74 7.34; -5.87 4.46 8.16; -5.81 1.65 8.71; -6.32 0.09 9.84; -4.69 5.12 10.82; -7.00 1.16 11.32; -6.32 2.86 12.29; -5.81 4.44 13.37; -5.81 1.68 13.76; -6.32 0.12 14.85; -4.71 5.16 15.91; -7.00 1.19 16.37; -6.33 2.86 17.27; -5.66 4.14 18.69; -0.54 0.47 6.00; -8.70 1.37 7.34; -8.16 3.09 8.16; -8.11 0.27 8.71; -8.80 4.01 9.81; -6.99 3.90 10.73; -0.11 5.15 11.26; -8.77 1.23 12.36; -8.09 2.92 13.28; -8.09 0.17 13.86; -8.79 4.00 14.82; -7.01 3.94 15.84; -0.14 5.19 16.26; -8.80 1.27 17.38; -7.96 2.76 18.36"}, "notes_on_the_results": {"warnings": ["At the interface, 2 F of the film's atoms lost at least half of their bonds within it.", "The two sides' outermost atoms pass each other by 0.3 Å, so the interface isn't quite abrupt."]}, "run_times": ["structure search with the learned potential PET-MAD and D3 (168 atoms): 430 s on 16 vCPUs (AMD EPYC).", "r²SCAN+rVV10 relaxation of the stack in our DFT code (168 atoms): 252 s on 32 vCPUs (AMD EPYC).", "r²SCAN+rVV10 gating of the stack with frozen ions in our DFT code (168 atoms): 894 s on 16 vCPUs (AMD EPYC).", "r²SCAN+rVV10 gating of the stack with relaxed ions in our DFT code (168 atoms): 1,294 s on 32 vCPUs (AMD EPYC).", "r²SCAN+rVV10 dielectric response of the bulk crystal in our DFT code (6 atoms): 23 s on 16 vCPUs (AMD EPYC)."]}